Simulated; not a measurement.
{"formula": "Cu2HgI3Br", "space_group": "Cm", "property": "Bader charges", "method": {"name": "r²SCAN+rVV10, with Bader's analysis of the density", "program": "our DFT code", "known_error": "In our tests on over 100 crystals, our DFT code's and VASP's mean charges of an element differed by 0.01 e in the median, and by about 0.3 e at most, in perchlorates, where our DFT code's match a calculation with all the electrons."}, "notes": ["A Bader charge is not an oxidation state: in a salt it's usually smaller, and in an alloy it also counts how the atoms share the space.", "Our own script averages the atoms' charges, and gives any maximum of the density on a bond between two like atoms of a non-metal or metalloid to those atoms.", "The values leave out spin–orbit coupling.", "The remaining notes are on the crystal's structure and ground state.", "r²SCAN binds monovalent Cu in halides too weakly against divalent Cu and the metal, by 0.3 to 0.5 eV for each Cu atom in our tests against measurement. So it makes the real CuCl, CuBr and CuI unstable, and halides with less Cu too stable.", "r²SCAN+rVV10 puts Cu's and Ag's filled d levels too high, so such a compound's gap is typically 1 to 2 eV too narrow, and can close."], "values": {"mean_charges_e": {"Cu": 0.43, "Hg": 0.46, "I": -0.27, "Br": -0.49}, "mean_basin_volumes_Å3": {"Cu": 16.4, "Hg": 27.5, "I": 40.9, "Br": 34.7}}, "structure": {"cell": {"a": 8.399, "b": 8.388, "c": 6.186, "beta": 92.44}, "sites": [["Cu", "4b", 0, 0.2415, 0], ["Hg", "2a", 0.2629, 0, 0.4964], ["I", "2a", 0.523, 0, 0.231], ["I", "4b", 0.2414, 0.2718, 0.7568], ["Br", "2a", 0.9941, 0, 0.2233]], "relaxed_in": "r²SCAN+rVV10", "starting_structure": "a calculated one from the Open Quantum Materials Database"}, "ground_state": {"method": "r²SCAN+rVV10", "program": "our DFT code", "energy_above_hull_meV_per_atom": 22, "magnetic_order": "none"}, "run_times": {"this_property": ["Our DFT code, r²SCAN+rVV10 single point with Bader charges (7 atoms, 192 k-points): 76 s on 4 vCPUs (Intel Xeon)."]}}